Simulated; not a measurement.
{"material": "amorphous Ge₄₈Se₂₃Te₂₁S₈", "family": "selector and phase-change alloys", "design": {"base": "Ge", "second": "S", "second_percent": 8, "third": "Te", "third_percent": 21, "fourth": "Se", "fourth_percent": 23}, "nominal_atomic_percent": {"Ge": 48.0, "S": 8.0, "Se": 23.0, "Te": 21.0}, "method": "One cell of this glass, which learned potentials quenched from the melt and DFT then relaxed. One cell's values scatter about the glass's. The melts were cooled under a load, which was chosen to bring six trial glasses near their measured densities. So fast a quench leaves more disorder than a real glass has, and the composition may really crystallise or unmix. VASP then calculated the cells in r²SCAN+rVV10 at one k-point, without spin. A cell counts as relaxed if no force is over 0.15 eV/Å. A learned potential proposes how the ions follow a strain or a field, and directions in which it slides are pinned. That can leave one cell's modulus a fifth too high. The moduli are Voigt's averages, an upper bound. Neighbours are counted within 0.4 Å of the sum of their covalent radii but not across four-membered rings, and their means are over the atoms. The mean bond length averages each kind of bond's median. The formation energy is from the elements' crystals and molecules, whose runs had their own cutoff and k-meshes, with no correction. The electrons' responses are plain r²SCAN's. The spectrum is of independent electrons on a finer mesh, with the empty bands raised by HSE06's shift. Tauc's line is fitted where α is 100,000 to 400,000 per cm. The index is at 1550 nm, from that spectrum alone. The index leaves out the defects' absorption, below the Tauc gap or under 0.25 eV in r²SCAN. A nearly gapless cell's index can be a fifth from the others'.", "check_against_measurements": {"summary": "Against measurements on chalcogenide films and glasses, this method's mean error, and its root-mean-square error in a change, were: density 3% low and 4% (32 cases, and 1 with no value); Young's modulus 14% low and 20% (32 cases); index 7% high and 11% (18 cases); dielectric constant κ 4% high and 24% (8 cases, and 2 with no value); Tauc gap 22% low and 29% (27 cases). Over amorphous materials of all sorts, they were 1% high and 2% for 50 bond lengths, and 1% high and 13% for 53 coordination numbers. Between like materials the Tauc gap did no better than predicting no change. There were too few cases to judge dielectric constant κ. No formation energy or thermal conductivity was compared.", "properties": {"density": {"bar": "met", "least_change_taken_as_resolved": "10%"}, "Young's modulus": {"bar": "missed, with an error in a change of 20%, against a bar of 13% and 44% for predicting no change", "least_change_taken_as_resolved": "22%"}, "refractive index": {"bar": "missed, with an error in a change of 11%, against a bar of 3.5% and 22% for predicting no change", "least_change_taken_as_resolved": "13%"}, "mean bond length": {"bar": "missed, with an error in a change of 2.7% among films, against a bar of 2% and 22% for predicting no change", "least_change_taken_as_resolved": "4%"}, "mean coordination number": {"bar": "missed, with an error in a change of 13% (15% among films), against a bar of 10% and 69% for predicting no change", "least_change_taken_as_resolved": "17%"}}, "failed": {"Tauc gap, between like materials": "an error in a change of 29%, against a bar of 9% and 24% for predicting no change"}}, "atoms_in_the_cell": {"Ge": 48, "S": 8, "Se": 23, "Te": 21}, "density_g_per_cm3": 4.898, "youngs_modulus_gpa": 29.843, "mean_coordination": 2.94, "mean_bond_length_angstrom": 2.535, "formation_energy_ev_per_atom": -0.06, "static_dielectric_constant": 23.991, "refractive_index": 3.803, "tauc_gap_ev": 0.8, "bulk_modulus_gpa": 20.843, "shear_modulus_gpa": 11.83, "electronic_dielectric_constant": 12.242, "hse06_gap_between_levels_at_gamma_ev": 0.794, "failures": [], "structure_from_the_learned_potential": {"cubic_cell_side_angstrom": 13.982, "positions_angstrom": {"Ge": [[5.249, 4.055, 2.376], [1.035, 0.526, 12.766], [12.26, 4.509, 7.601], [12.174, 10.575, 6.859], [13.821, 12.415, 6.27], [2.96, 10.015, 11.029], [3.082, 4.526, 8.535], [11.999, 1.252, 0.893], [4.764, 11.337, 3.024], [8.359, 9.393, 13.591], [8.08, 9.916, 5.108], [2.648, 5.123, 13.648], [13.817, 10.882, 9.803], [9.077, 1.113, 7.076], [7.203, 5.586, 6.596], [0.968, 0.528, 9.335], [9.752, 8.199, 9.948], [7.995, 12.518, 10.711], [4.508, 1.612, 1.039], [13.582, 9.281, 3.743], [2.706, 6.602, 11.666], [10.529, 8.219, 13.752], [11.75, 12.391, 10.093], [9.378, 1.637, 3.032], [9.121, 0.923, 12.9], [12.052, 6.65, 6.464], [6.347, 8.34, 10.732], [3.921, 3.889, 4.624], [4.761, 10.612, 8.614], [0.608, 3.966, 8.507], [13.511, 1.687, 5.123], [8.058, 4.914, 8.906], [6.212, 8.266, 2.451], [10.588, 7.849, 3.43], [8.087, 5.607, 0.909], [6.636, 3.194, 10.016], [7.795, 12.47, 4.839], [4.769, 2.134, 6.196], [1.427, 12.547, 1.524], [13.04, 5.75, 11.73], [7.659, 11.529, 1.021], [13.017, 1.659, 11.607], [2.311, 10.79, 2.952], [5.903, 4.42, 12.118], [2.133, 1.928, 2.013], [4.872, 13.01, 7.72], [0.683, 8.591, 0.072], [4.67, 2.546, 8.635]], "S": [[1.011, 12.397, 8.33], [4.846, 11.186, 10.822], [0.575, 2.245, 0.405], [5.541, 10.332, 1.147], [3.431, 8.493, 12.622], [8.381, 9.21, 2.878], [0.779, 7.022, 10.677], [8.298, 9.677, 11.312]], "Se": [[1.249, 1.968, 7.302], [7.265, 13.12, 7.199], [8.065, 6.42, 10.832], [7.214, 5.442, 3.118], [9.817, 13.83, 4.797], [11.343, 2.718, 13.012], [4.155, 0.397, 9.588], [10.234, 12.547, 11.978], [1.445, 0.069, 3.335], [0.458, 3.549, 10.886], [3.989, 5.95, 1.428], [2.73, 9.322, 8.765], [11.496, 2.915, 6.052], [11.627, 8.236, 11.658], [9.897, 13.942, 1.248], [2.062, 8.557, 2.227], [10.417, 6.071, 0.919], [11.304, 10.203, 4.673], [6.851, 7.474, 13.93], [11.851, 2.474, 2.909], [3.852, 13.9, 5.802], [1.145, 11.309, 11.811], [4.295, 6.028, 10.008]], "Te": [[6.723, 9.002, 8.131], [12.177, 9.514, 1.262], [1.394, 3.705, 3.821], [3.658, 2.86, 12.724], [10.665, 4.644, 9.617], [13.169, 12.938, 0.131], [12.087, 0.898, 9.261], [5.336, 9.839, 5.071], [9.51, 6.964, 5.988], [1.592, 10.478, 5.469], [3.458, 13.127, 0.041], [8.386, 1.3, 10.039], [13.223, 6.629, 4.173], [6.186, 13.579, 3.03], [7.574, 3.251, 13.933], [10.144, 11.411, 8.289], [0.195, 5.794, 0.378], [13.027, 8.4, 8.078], [6.782, 13.24, 13.015], [3.809, 5.83, 6.377], [7.332, 2.842, 5.74]]}}, "structure_relaxed_by_dft": {"cubic_cell_side_angstrom": 14.083, "positions_angstrom": {"Ge": [[5.283, 4.151, 2.366], [1.126, 0.558, 12.819], [12.328, 4.578, 7.668], [12.208, 10.633, 6.865], [13.78, 12.533, 6.183], [3.024, 10.162, 11.054], [3.065, 4.574, 8.618], [12.249, 1.24, 0.897], [4.823, 11.411, 3.004], [8.399, 9.396, 13.661], [8.168, 10.011, 5.165], [2.647, 5.291, 13.81], [13.971, 11.012, 9.765], [9.096, 1.061, 7.137], [7.286, 5.533, 6.618], [0.888, 0.535, 9.366], [9.844, 8.255, 10.036], [8.036, 12.717, 10.735], [4.521, 1.706, 1.084], [13.799, 9.175, 3.754], [2.669, 6.726, 11.798], [10.569, 8.226, 13.884], [11.853, 12.441, 10.183], [9.566, 1.6, 3.088], [9.235, 0.829, 13.153], [12.118, 6.719, 6.504], [6.369, 8.397, 10.78], [3.983, 3.948, 4.665], [4.829, 10.735, 8.613], [0.579, 4.03, 8.622], [13.633, 1.712, 5.199], [8.131, 4.896, 8.945], [6.27, 8.247, 2.473], [10.558, 7.904, 3.557], [8.159, 5.561, 0.864], [6.639, 3.244, 10.12], [7.844, 12.567, 4.866], [4.814, 2.203, 6.25], [1.502, 12.697, 1.476], [13.109, 5.835, 11.856], [7.775, 11.524, 1.046], [13.11, 1.637, 11.669], [2.354, 10.909, 2.902], [5.905, 4.524, 12.214], [2.136, 1.923, 2.051], [4.927, 13.145, 7.754], [0.51, 8.704, 0.078], [4.676, 2.597, 8.688]], "S": [[0.92, 12.566, 8.238], [4.97, 11.247, 10.844], [0.549, 2.237, 0.427], [5.639, 10.336, 1.171], [3.418, 8.661, 12.683], [8.455, 9.203, 2.951], [0.736, 7.099, 10.782], [8.34, 9.699, 11.392]], "Se": [[1.199, 2.024, 7.381], [7.333, 13.108, 7.306], [8.073, 6.467, 10.816], [7.325, 5.436, 3.109], [9.896, 13.878, 4.922], [11.487, 2.677, 13.132], [4.252, 0.424, 9.657], [10.261, 12.597, 12.008], [1.404, 0.048, 3.35], [0.463, 3.543, 10.984], [3.963, 6.102, 1.523], [2.772, 9.458, 8.797], [11.615, 2.921, 6.143], [11.692, 8.309, 11.796], [10.152, 13.978, 1.348], [1.911, 8.643, 2.224], [10.487, 6.002, 0.755], [11.255, 10.204, 4.716], [6.913, 7.462, 14.052], [12.035, 2.432, 2.939], [3.912, 0.003, 5.841], [1.247, 11.569, 11.727], [4.239, 6.077, 10.121]], "Te": [[6.782, 9.062, 8.186], [12.184, 9.5, 1.405], [1.459, 3.742, 3.852], [3.651, 2.996, 12.881], [10.729, 4.606, 9.707], [13.352, 12.978, 0.039], [12.118, 0.866, 9.333], [5.381, 9.957, 5.095], [9.524, 7.083, 6.174], [1.634, 10.734, 5.438], [3.577, 13.291, 0.064], [8.461, 1.373, 10.236], [13.3, 6.536, 4.219], [6.228, 13.669, 3.032], [7.566, 3.214, 13.991], [10.219, 11.453, 8.378], [0.144, 5.9, 0.404], [13.158, 8.485, 8.074], [6.919, 13.268, 13.165], [3.871, 5.866, 6.461], [7.39, 2.78, 5.728]]}}, "run_times": ["melt and quench on a learned NEP in LAMMPS, and an anneal on PET-MAD-S 1.6, 6 runs (100 atoms): 1,401 to 1,432 s each on 4 vCPUs (AMD EPYC).", "r²SCAN+rVV10 relaxation in VASP, 6 runs (100 atoms): 468 to 1,188 s each on 16 vCPUs (AMD EPYC, Intel Xeon).", "r²SCAN response to a field in VASP, 4 runs (100 atoms): 1,997 to 2,566 s each on 16 vCPUs (AMD EPYC).", "r²SCAN+rVV10 force constants in VASP, 4 runs (100 atoms): 430 to 620 s each on 16 vCPUs (AMD EPYC, Intel Xeon).", "r²SCAN+rVV10 elastic constants in VASP, 6 runs (100 atoms): 687 to 1,307 s each on 16 vCPUs (AMD EPYC, Intel Xeon).", "HSE06 levels in VASP, 4 runs (100 atoms): 132 to 246 s each on 16 vCPUs (AMD EPYC, Intel Xeon).", "r²SCAN optical spectrum in VASP, 4 runs (100 atoms): 458 to 880 s each on 16 vCPUs (AMD EPYC)."]}